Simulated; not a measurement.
{"material": "amorphous Si₀.₆Zr₀.₄O₂ on Ge", "family": "amorphous insulators on silicon, germanium and other cubic channels", "design": {"channel": "Ge", "host": "Si", "guest": "Zr", "share": 0.4, "nitrogen": 0}, "what": "one periodic stack of amorphous Si₀.₆Zr₀.₄O₂ and Ge(001), with two interfaces", "formula": "Zr18Ge88O106Si27", "method": "A stack is periodic, with two abrupt interfaces on Ge(001), and has no native oxide, interlayer, hydrogen or fixed charge. The insulator has just enough extra anions to take the electrons of the faces' cut bonds. The insulator was melted and quenched between the faces by the learned potential PET-MAD, with every mass set to 25 u, under restraints that keep the channel whole, its back bonds free of anions, the anions apart and the film unpolarised. Then r²SCAN relaxed it for up to about eight steps at one k-point, with the channel's inner planes held, and lined up the two sides by the potentials at their atoms. The insulator's edges are medians over 6 cells of the glass alone, which PET-MAD quenched and r²SCAN relaxed. They are from PBE0 with 1/ε∞ of exact exchange, in one snapshot of PET-MAD's zero-point and 300 K vibrations. The channel's edges are HSE06's at r²SCAN's lattice, with the valence edge raised as spin–orbit coupling raises r²SCAN's. The code is our DFT code, but for the channel's lattice and spin–orbit shift and the glass's ε∞, which are VASP's.", "check_against_measurements": {"summary": "This method failed its check, against internal photoemission from one group on 12 channels and photoemission from seven groups on silicon. Between channels, a change in the insulator's conduction edge over the channel's valence edge was 0.68 eV off (root mean square), where 0.5 was allowed and predicting no change gives 0.70. A change of insulator was 0.69 eV off for electrons, against 0.64, and 0.87 for holes, against 0.92. Without silica, both were about twice as far off as predicting no change. Against internal photoemission, the conduction edges of insulators other than silica lay 0.5 eV too low on silicon, on average, and 0.5 eV too high on germanium. Barriers for holes were 0.7 eV too high on average, and Al₂O₃'s and HfO₂'s on silicon 0.9 to 2.3 eV too high. Nine of the alloy channels weren't compared, SiGe among them. The channel's gap, which the barrier for electrons subtracts, is unchecked, as are the density, the permittivity and the bonds.", "properties": {}}, "caveats": ["The potential feels no long-range field, and it sets where the ions near the interface end up, and so the interface's dipole. Melting eight pairs again in r²SCAN moved their mean barriers by up to 0.7 eV, and the standard errors leave that out.", "A stack has a gap if r²SCAN gives it over 0.3 eV at its one k-point. The others are averaged in, and the mean is unsound if they are the majority.", "By our own rule, a cell is partly crystallised if its cations' strongest Bragg peak is over half a perfect crystal's. Glassy ones have 0.15 to 0.4 of it, and some lie between.", "The hybrid's gaps of these glasses can miss those of real films by about 2 eV either way. Silica's is 9.9 eV against a measured 8.9 (Afanas'ev and Stesmans, 2000)."], "this_stack": {"electron_barrier_ev": 3.31, "hole_barrier_ev": 3.825, "r2scan_gap_at_one_k_point_ev": 0.076}, "mean_of_all_stacks": {"electron_barrier_ev": 3.437, "hole_barrier_ev": 3.695, "percent_with_a_gap": 70.0}, "partly_crystallised": false, "strongest_bragg_peak_of_the_cations": 0.185, "mean_atom_of_the_channel_faces": {"bonds_to_insulator_anions": 2.0, "bonds_to_insulator_cations": 0.0, "bonds_along_the_face": 0.0, "share_with_under_four_bonds": 0.125}, "largest_force_left_ev_angstrom": 0.106, "quench_ps": 13.8, "structure_from_learned_potential": {"lattice_angstrom": [[11.361, 0.0, 0.0], [0.0, 11.361, 0.0], [0.0, 0.0, 33.573]], "sites_fractional": [["Ge", 0.0221, 0.0354, 0.4182], ["Ge", 0.232, 0.2236, 0.4193], ["Ge", 0.9741, 0.4579, 0.4294], ["Ge", 0.2604, 0.7714, 0.4269], ["Ge", 0.4963, 0.9614, 0.4236], ["Ge", 0.7234, 0.2954, 0.4415], ["Ge", 0.5111, 0.5248, 0.4212], ["Ge", 0.7333, 0.7201, 0.4231], ["Ge", 0.1159, 0.3676, 0.3812], ["Ge", 0.3849, 0.1152, 0.3827], ["Ge", 0.1252, 0.8771, 0.3821], ["Ge", 0.3663, 0.6332, 0.3819], ["Ge", 0.6235, 0.3755, 0.3824], ["Ge", 0.8654, 0.1516, 0.3829], ["Ge", 0.6316, 0.8617, 0.3785], ["Ge", 0.8826, 0.6118, 0.3856], ["Ge", 0.9985, 0.2479, 0.3363], ["Ge", 0.2523, 0.9982, 0.3391], ["Ge", 0.9986, 0.7478, 0.3412], ["Ge", 0.2471, 0.4976, 0.3409], ["Ge", 0.5005, 0.2483, 0.3403], ["Ge", 0.7579, 0.0024, 0.3406], ["Ge", 0.4962, 0.7469, 0.3377], ["Ge", 0.752, 0.4995, 0.34], ["Ge", 0.125, 0.125, 0.2961], ["Ge", 0.375, 0.375, 0.2961], ["Ge", 0.125, 0.625, 0.2961], ["Ge", 0.375, 0.875, 0.2961], ["Ge", 0.625, 0.125, 0.2961], ["Ge", 0.875, 0.375, 0.2961], ["Ge", 0.625, 0.625, 0.2961], ["Ge", 0.875, 0.875, 0.2961], ["Ge", 0.0, 0.0, 0.2538], ["Ge", 0.25, 0.25, 0.2538], ["Ge", 0.0, 0.5, 0.2538], ["Ge", 0.25, 0.75, 0.2538], ["Ge", 0.5, 0.0, 0.2538], ["Ge", 0.75, 0.25, 0.2538], ["Ge", 0.5, 0.5, 0.2538], ["Ge", 0.75, 0.75, 0.2538], ["Ge", 0.125, 0.375, 0.2115], ["Ge", 0.375, 0.125, 0.2115], ["Ge", 0.125, 0.875, 0.2115], ["Ge", 0.375, 0.625, 0.2115], ["Ge", 0.625, 0.375, 0.2115], ["Ge", 0.875, 0.125, 0.2115], ["Ge", 0.625, 0.875, 0.2115], ["Ge", 0.875, 0.625, 0.2115], ["Ge", 0.0, 0.25, 0.1692], ["Ge", 0.25, 0.0, 0.1692], ["Ge", 0.0, 0.75, 0.1692], ["Ge", 0.25, 0.5, 0.1692], ["Ge", 0.5, 0.25, 0.1692], ["Ge", 0.75, 0.0, 0.1692], ["Ge", 0.5, 0.75, 0.1692], ["Ge", 0.75, 0.5, 0.1692], ["Ge", 0.125, 0.125, 0.1269], ["Ge", 0.375, 0.375, 0.1269], ["Ge", 0.125, 0.625, 0.1269], ["Ge", 0.375, 0.875, 0.1269], ["Ge", 0.625, 0.125, 0.1269], ["Ge", 0.875, 0.375, 0.1269], ["Ge", 0.625, 0.625, 0.1269], ["Ge", 0.875, 0.875, 0.1269], ["Ge", 0.9993, 0.0037, 0.0824], ["Ge", 0.249, 0.2488, 0.0843], ["Ge", 0.0042, 0.4975, 0.0863], ["Ge", 0.2553, 0.7517, 0.0823], ["Ge", 0.5119, 0.9888, 0.0845], ["Ge", 0.7533, 0.2485, 0.0839], ["Ge", 0.5016, 0.4995, 0.0847], ["Ge", 0.7506, 0.7529, 0.0836], ["Ge", 0.1187, 0.3701, 0.0427], ["Ge", 0.3774, 0.1155, 0.0475], ["Ge", 0.117, 0.8692, 0.0415], ["Ge", 0.3946, 0.6282, 0.0393], ["Ge", 0.6289, 0.3784, 0.0432], ["Ge", 0.8815, 0.1365, 0.0381], ["Ge", 0.6193, 0.8579, 0.0364], ["Ge", 0.8941, 0.6361, 0.0466], ["Ge", 0.9784, 0.2904, 0.9906], ["Ge", 0.2547, 0.9924, 0.0046], ["Ge", 0.0133, 0.7337, 0.9903], ["Ge", 0.2329, 0.517, 0.0062], ["Ge", 0.504, 0.2387, 0.0055], ["Ge", 0.7257, 0.0273, 0.0012], ["Ge", 0.5496, 0.6545, 0.9803], ["Ge", 0.7749, 0.5012, 0.0089], ["Zr", 0.1933, 0.635, 0.8762], ["Si", 0.2915, 0.3878, 0.7584], ["O", 0.719, 0.4248, 0.5476], ["O", 0.8699, 0.0941, 0.5215], ["O", 0.8983, 0.4208, 0.8915], ["O", 0.0282, 0.5893, 0.7341], ["O", 0.6577, 0.2917, 0.6871], ["Si", 0.496, 0.1876, 0.8872], ["O", 0.7232, 0.7709, 0.5995], ["O", 0.6587, 0.6743, 0.5313], ["O", 0.9345, 0.9592, 0.4554], ["O", 0.4533, 0.0061, 0.7697], ["Zr", 0.0731, 0.2514, 0.5752], ["O", 0.5237, 0.7786, 0.949], ["O", 0.2149, 0.9007, 0.6578], ["Si", 0.7683, 0.8849, 0.7115], ["Si", 0.2576, 0.9291, 0.8729], ["O", 0.7893, 0.8804, 0.6638], ["O", 0.3582, 0.5156, 0.7628], ["Zr", 0.1039, 0.6339, 0.5041], ["Zr", 0.7562, 0.0186, 0.489], ["Si", 0.8403, 0.801, 0.6272], ["O", 0.0154, 0.2838, 0.8212], ["O", 0.4117, 0.5463, 0.6873], ["O", 0.6354, 0.6088, 0.4463], ["Si", 0.1194, 0.9285, 0.692], ["Si", 0.9375, 0.8196, 0.4716], ["O", 0.6071, 0.1648, 0.7828], ["O", 0.8648, 0.9696, 0.7323], ["O", 0.5836, 0.0908, 0.9086], ["O", 0.1206, 0.0752, 0.5422], ["Si", 0.1286, 0.357, 0.8356], ["Si", 0.6793, 0.7993, 0.5545], ["Si", 0.3559, 0.8813, 0.6581], ["O", 0.3748, 0.8926, 0.8988], ["O", 0.2927, 0.2765, 0.4643], ["O", 0.0446, 0.4942, 0.4735], ["O", 0.9641, 0.1101, 0.5999], ["Zr", 0.1882, 0.3675, 0.6605], ["O", 0.7912, 0.341, 0.8128], ["Si", 0.9059, 0.2898, 0.7907], ["O", 0.0431, 0.6242, 0.5617], ["O", 0.9983, 0.8293, 0.5152], ["O", 0.1896, 0.9866, 0.7291], ["O", 0.0851, 0.4981, 0.8465], ["Si", 0.3647, 0.5468, 0.9303], ["Zr", 0.1762, 0.9237, 0.784], ["O", 0.9527, 0.3728, 0.754], ["O", 0.0223, 0.0102, 0.6716], ["O", 0.8692, 0.3513, 0.4458], ["O", 0.3365, 0.2756, 0.6501], ["O", 0.0544, 0.8092, 0.7079], ["O", 0.6924, 0.5324, 0.8668], ["Zr", 0.5751, 0.2621, 0.546], ["Si", 0.8228, 0.3797, 0.5766], ["O", 0.7769, 0.027, 0.9523], ["O", 0.7647, 0.6001, 0.7965], ["Zr", 0.7079, 0.6038, 0.7435], ["O", 0.9177, 0.6875, 0.6401], ["O", 0.8985, 0.6372, 0.8591], ["O", 0.9341, 0.3287, 0.5523], ["O", 0.6442, 0.3451, 0.4836], ["Si", 0.5149, 0.9766, 0.5189], ["O", 0.7911, 0.8033, 0.465], ["O", 0.4561, 0.4931, 0.4696], ["O", 0.3149, 0.6894, 0.9321], ["O", 0.2403, 0.5331, 0.5214], ["O", 0.0618, 0.5976, 0.9111], ["O", 0.1118, 0.2086, 0.6404], ["O", 0.9298, 0.8793, 0.6008], ["O", 0.5936, 0.9592, 0.8273], ["O", 0.185, 0.8042, 0.8673], ["O", 0.5057, 0.1144, 0.7026], ["O", 0.6988, 0.6131, 0.9801], ["Zr", 0.7389, 0.3563, 0.8698], ["Si", 0.7268, 0.0769, 0.9095], ["Si", 0.7193, 0.9069, 0.8407], ["O", 0.817, 0.4921, 0.7083], ["Zr", 0.2031, 0.1866, 0.9204], ["O", 0.4916, 0.4384, 0.5427], ["O", 0.5745, 0.4537, 0.7392], ["O", 0.2809, 0.4654, 0.9585], ["O", 0.8672, 0.4015, 0.9814], ["Si", 0.3071, 0.6327, 0.671], ["O", 0.2403, 0.6801, 0.7106], ["O", 0.7092, 0.7667, 0.8468], ["O", 0.8668, 0.4715, 0.611], ["O", 0.2056, 0.1061, 0.9755], ["O", 0.764, 0.9679, 0.8808], ["O", 0.0555, 0.2657, 0.9477], ["O", 0.3364, 0.8845, 0.9773], ["Si", 0.7609, 0.6341, 0.8437], ["Zr", 0.8031, 0.3421, 0.6614], ["O", 0.5401, 0.2086, 0.5995], ["O", 0.1107, 0.4026, 0.6041], ["O", 0.4961, 0.5413, 0.9473], ["O", 0.8961, 0.201, 0.671], ["O", 0.4095, 0.9872, 0.6311], ["O", 0.6096, 0.0874, 0.5263], ["O", 0.3774, 0.0056, 0.5168], ["Si", 0.972, 0.5317, 0.8798], ["O", 0.0239, 0.9914, 0.7927], ["Si", 0.5261, 0.0685, 0.8071], ["O", 0.777, 0.7521, 0.7272], ["O", 0.1493, 0.7508, 0.7767], ["O", 0.7594, 0.2848, 0.6056], ["Si", 0.3889, 0.8173, 0.9391], ["O", 0.5703, 0.3069, 0.8801], ["O", 0.3315, 0.5281, 0.8841], ["O", 0.6096, 0.1317, 0.9955], ["O", 0.2849, 0.9654, 0.8274], ["O", 0.2067, 0.2862, 0.5369], ["O", 0.6384, 0.9372, 0.7224], ["O", 0.0028, 0.7148, 0.4501], ["O", 0.5672, 0.9483, 0.4728], ["O", 0.7241, 0.1415, 0.4479], ["O", 0.5398, 0.6672, 0.7411], ["Si", 0.9942, 0.1271, 0.6474], ["O", 0.3804, 0.2027, 0.9153], ["Zr", 0.0245, 0.5668, 0.6146], ["Zr", 0.6138, 0.5192, 0.5094], ["O", 0.552, 0.8703, 0.5486], ["Zr", 0.2563, 0.1344, 0.5095], ["O", 0.395, 0.2917, 0.7512], ["O", 0.1441, 0.1108, 0.4475], ["O", 0.2204, 0.3707, 0.7994], ["O", 0.4164, 0.8969, 0.7018], ["O", 0.2082, 0.5576, 0.6464], ["Zr", 0.4527, 0.1535, 0.6447], ["Si", 0.8922, 0.0178, 0.7768], ["O", 0.3675, 0.7417, 0.6465], ["Si", 0.1156, 0.7019, 0.7329], ["O", 0.3751, 0.874, 0.436], ["O", 0.2293, 0.7275, 0.4747], ["O", 0.8084, 0.9423, 0.8054], ["Zr", 0.339, 0.4028, 0.5099], ["O", 0.4165, 0.2314, 0.5261], ["O", 0.2071, 0.3857, 0.7196], ["O", 0.1835, 0.0305, 0.8946], ["O", 0.7745, 0.8928, 0.5358], ["O", 0.8756, 0.159, 0.7747], ["O", 0.0049, 0.4254, 0.6766], ["O", 0.181, 0.2986, 0.8743], ["Si", 0.5051, 0.9833, 0.7252], ["Zr", 0.9596, 0.9753, 0.5544], ["O", 0.4573, 0.1358, 0.8427], ["Si", 0.4653, 0.5497, 0.7331], ["O", 0.7843, 0.1992, 0.8958], ["Zr", 0.5619, 0.2688, 0.7381], ["Si", 0.9584, 0.4724, 0.7197], ["O", 0.1315, 0.6291, 0.9959]]}, "structure_after_r2scan": {"lattice_angstrom": [[11.361, 0.0, 0.0], [0.0, 11.361, 0.0], [0.0, 0.0, 33.573]], "sites_fractional": [["Ge", 0.0226, 0.0343, 0.4171], ["Ge", 0.2298, 0.2277, 0.4177], ["Ge", 0.9693, 0.4584, 0.4281], ["Ge", 0.2547, 0.7722, 0.4258], ["Ge", 0.4853, 0.9627, 0.4218], ["Ge", 0.7177, 0.2986, 0.4436], ["Ge", 0.5056, 0.5253, 0.4191], ["Ge", 0.7273, 0.7227, 0.4215], ["Ge", 0.1138, 0.3717, 0.381], ["Ge", 0.3817, 0.1193, 0.3823], ["Ge", 0.1222, 0.8755, 0.3803], ["Ge", 0.3631, 0.6357, 0.3809], ["Ge", 0.6218, 0.377, 0.3829], ["Ge", 0.8707, 0.142, 0.3803], ["Ge", 0.6248, 0.8647, 0.3786], ["Ge", 0.8782, 0.6138, 0.3859], ["Ge", 0.9981, 0.2504, 0.3361], ["Ge", 0.2517, 0.9983, 0.3388], ["Ge", 0.9954, 0.7461, 0.3404], ["Ge", 0.2467, 0.4977, 0.3398], ["Ge", 0.5002, 0.2494, 0.3397], ["Ge", 0.7534, 0.0008, 0.3397], ["Ge", 0.4953, 0.7469, 0.3368], ["Ge", 0.7511, 0.5, 0.3398], ["Ge", 0.125, 0.125, 0.2961], ["Ge", 0.375, 0.375, 0.2961], ["Ge", 0.125, 0.625, 0.2961], ["Ge", 0.375, 0.875, 0.2961], ["Ge", 0.625, 0.125, 0.2961], ["Ge", 0.875, 0.375, 0.2961], ["Ge", 0.625, 0.625, 0.2961], ["Ge", 0.875, 0.875, 0.2961], ["Ge", 0.0, 0.0, 0.2538], ["Ge", 0.25, 0.25, 0.2538], ["Ge", 0.0, 0.5, 0.2538], ["Ge", 0.25, 0.75, 0.2538], ["Ge", 0.5, 0.0, 0.2538], ["Ge", 0.75, 0.25, 0.2538], ["Ge", 0.5, 0.5, 0.2538], ["Ge", 0.75, 0.75, 0.2538], ["Ge", 0.125, 0.375, 0.2115], ["Ge", 0.375, 0.125, 0.2115], ["Ge", 0.125, 0.875, 0.2115], ["Ge", 0.375, 0.625, 0.2115], ["Ge", 0.625, 0.375, 0.2115], ["Ge", 0.875, 0.125, 0.2115], ["Ge", 0.625, 0.875, 0.2115], ["Ge", 0.875, 0.625, 0.2115], ["Ge", 0.0, 0.25, 0.1692], ["Ge", 0.25, 0.0, 0.1692], ["Ge", 0.0, 0.75, 0.1692], ["Ge", 0.25, 0.5, 0.1692], ["Ge", 0.5, 0.25, 0.1692], ["Ge", 0.75, 0.0, 0.1692], ["Ge", 0.5, 0.75, 0.1692], ["Ge", 0.75, 0.5, 0.1692], ["Ge", 0.125, 0.125, 0.1269], ["Ge", 0.375, 0.375, 0.1269], ["Ge", 0.125, 0.625, 0.1269], ["Ge", 0.375, 0.875, 0.1269], ["Ge", 0.625, 0.125, 0.1269], ["Ge", 0.875, 0.375, 0.1269], ["Ge", 0.625, 0.625, 0.1269], ["Ge", 0.875, 0.875, 0.1269], ["Ge", 0.9948, 0.0061, 0.0827], ["Ge", 0.2447, 0.2503, 0.0844], ["Ge", 0.0006, 0.4996, 0.0864], ["Ge", 0.2545, 0.7525, 0.0824], ["Ge", 0.5097, 0.9904, 0.0833], ["Ge", 0.754, 0.2463, 0.084], ["Ge", 0.4958, 0.5046, 0.0856], ["Ge", 0.7443, 0.7593, 0.0832], ["Ge", 0.1109, 0.3695, 0.0424], ["Ge", 0.3622, 0.109, 0.0464], ["Ge", 0.1131, 0.8697, 0.0432], ["Ge", 0.3869, 0.6271, 0.0381], ["Ge", 0.6284, 0.3858, 0.0466], ["Ge", 0.8754, 0.1335, 0.0355], ["Ge", 0.6101, 0.8569, 0.0329], ["Ge", 0.8833, 0.6357, 0.0472], ["Ge", 0.9697, 0.2915, 0.9912], ["Ge", 0.2417, 0.9871, 0.0018], ["Ge", 0.0076, 0.7341, 0.9955], ["Ge", 0.2219, 0.518, 0.0081], ["Ge", 0.5105, 0.2318, 0.0176], ["Ge", 0.7175, 0.0278, 0.9981], ["Ge", 0.5362, 0.651, 0.9787], ["Ge", 0.7673, 0.5025, 0.0078], ["Zr", 0.1626, 0.6163, 0.8838], ["Si", 0.2612, 0.3835, 0.7558], ["O", 0.757, 0.5043, 0.534], ["O", 0.857, 0.094, 0.516], ["O", 0.8571, 0.4081, 0.8861], ["O", 0.9691, 0.6006, 0.7261], ["O", 0.5924, 0.2818, 0.6721], ["Si", 0.4633, 0.1814, 0.8842], ["O", 0.6992, 0.7741, 0.5957], ["O", 0.6153, 0.6982, 0.5266], ["O", 0.9276, 0.9589, 0.4519], ["O", 0.4153, 0.9966, 0.7681], ["Zr", 0.0515, 0.2592, 0.5702], ["O", 0.5057, 0.7702, 0.9453], ["O", 0.1741, 0.9252, 0.6537], ["Si", 0.7292, 0.8794, 0.7071], ["Si", 0.2251, 0.9091, 0.8719], ["O", 0.7586, 0.8831, 0.6599], ["O", 0.3293, 0.5104, 0.7593], ["Zr", 0.0969, 0.6314, 0.503], ["Zr", 0.744, 0.0165, 0.4838], ["Si", 0.815, 0.805, 0.6237], ["O", 0.9751, 0.2909, 0.8133], ["O", 0.3769, 0.5623, 0.6843], ["O", 0.629, 0.6108, 0.4441], ["Si", 0.0755, 0.9443, 0.6879], ["Si", 0.9296, 0.822, 0.4705], ["O", 0.5696, 0.1553, 0.78], ["O", 0.8222, 0.9595, 0.7313], ["O", 0.5513, 0.0883, 0.9072], ["O", 0.1027, 0.0822, 0.5409], ["Si", 0.093, 0.3478, 0.8316], ["Si", 0.6523, 0.8136, 0.5522], ["Si", 0.3144, 0.8968, 0.6559], ["O", 0.3476, 0.8777, 0.896], ["O", 0.2865, 0.281, 0.4631], ["O", 0.0388, 0.4918, 0.4728], ["O", 0.9346, 0.1215, 0.5952], ["Zr", 0.169, 0.3716, 0.6557], ["O", 0.7494, 0.3366, 0.8025], ["Si", 0.8693, 0.2929, 0.7815], ["O", 0.027, 0.6248, 0.559], ["O", 0.9841, 0.8388, 0.5145], ["O", 0.1442, 0.9931, 0.7266], ["O", 0.0572, 0.485, 0.8478], ["Si", 0.3493, 0.533, 0.931], ["Zr", 0.1339, 0.9237, 0.7807], ["O", 0.914, 0.3773, 0.7448], ["O", 0.9769, 0.0342, 0.6711], ["O", 0.8681, 0.3436, 0.441], ["O", 0.3195, 0.2844, 0.6434], ["O", 0.0105, 0.8198, 0.6986], ["O", 0.6582, 0.5237, 0.8566], ["Zr", 0.5612, 0.2593, 0.5445], ["Si", 0.8081, 0.4097, 0.5646], ["O", 0.7562, 0.0354, 0.9477], ["O", 0.7438, 0.5895, 0.788], ["Zr", 0.6772, 0.594, 0.7364], ["O", 0.8892, 0.6882, 0.6353], ["O", 0.8683, 0.6227, 0.8532], ["O", 0.9117, 0.3313, 0.5461], ["O", 0.6491, 0.3415, 0.4887], ["Si", 0.4998, 0.9864, 0.5152], ["O", 0.7832, 0.8075, 0.4635], ["O", 0.4506, 0.4881, 0.4669], ["O", 0.2979, 0.6763, 0.9319], ["O", 0.2368, 0.5377, 0.5207], ["O", 0.0155, 0.5817, 0.9116], ["O", 0.079, 0.2193, 0.638], ["O", 0.9059, 0.8871, 0.5993], ["O", 0.5542, 0.9462, 0.8248], ["O", 0.1542, 0.7821, 0.8707], ["O", 0.4706, 0.1105, 0.7028], ["O", 0.6857, 0.6072, 0.978], ["Zr", 0.7027, 0.3462, 0.8612], ["Si", 0.6944, 0.0687, 0.9049], ["Si", 0.6834, 0.9007, 0.8373], ["O", 0.7786, 0.479, 0.6948], ["Zr", 0.1731, 0.1738, 0.917], ["O", 0.4945, 0.4397, 0.5407], ["O", 0.5401, 0.4466, 0.7298], ["O", 0.267, 0.4575, 0.9613], ["O", 0.8568, 0.4003, 0.9811], ["Si", 0.2691, 0.6443, 0.6678], ["O", 0.1889, 0.6805, 0.7057], ["O", 0.6872, 0.759, 0.8362], ["O", 0.8487, 0.4651, 0.6075], ["O", 0.1843, 0.0969, 0.9729], ["O", 0.7187, 0.9466, 0.8807], ["O", 0.0385, 0.2649, 0.9466], ["O", 0.3197, 0.8753, 0.9751], ["Si", 0.7338, 0.6241, 0.8353], ["Zr", 0.7377, 0.3503, 0.6481], ["O", 0.5319, 0.1788, 0.5947], ["O", 0.0923, 0.4068, 0.5988], ["O", 0.482, 0.5327, 0.947], ["O", 0.8469, 0.2248, 0.658], ["O", 0.3815, 0.0001, 0.6321], ["O", 0.5961, 0.0963, 0.5182], ["O", 0.3633, 0.0156, 0.5107], ["Si", 0.9356, 0.5188, 0.877], ["O", 0.9835, 0.9948, 0.7907], ["Si", 0.4898, 0.058, 0.805], ["O", 0.7389, 0.7432, 0.7193], ["O", 0.0905, 0.7583, 0.7695], ["O", 0.7002, 0.3296, 0.5843], ["Si", 0.3696, 0.8065, 0.9368], ["O", 0.5362, 0.3008, 0.8751], ["O", 0.3026, 0.5069, 0.8866], ["O", 0.6094, 0.1435, 0.9935], ["O", 0.245, 0.9413, 0.8256], ["O", 0.1846, 0.2957, 0.5321], ["O", 0.5969, 0.9266, 0.7177], ["O", 0.9951, 0.7146, 0.4507], ["O", 0.555, 0.9419, 0.4709], ["O", 0.717, 0.1429, 0.4428], ["O", 0.5124, 0.6598, 0.7405], ["Si", 0.9572, 0.1445, 0.6426], ["O", 0.3471, 0.1987, 0.9116], ["Zr", 0.0044, 0.5688, 0.6125], ["Zr", 0.606, 0.5361, 0.507], ["O", 0.5308, 0.8935, 0.5501], ["Zr", 0.2387, 0.1417, 0.5076], ["O", 0.3663, 0.2858, 0.7516], ["O", 0.1383, 0.1154, 0.4457], ["O", 0.1863, 0.3674, 0.7958], ["O", 0.3687, 0.8978, 0.7009], ["O", 0.1845, 0.5622, 0.6404], ["Zr", 0.4429, 0.1652, 0.6428], ["Si", 0.8534, 0.0216, 0.7734], ["O", 0.3214, 0.7571, 0.6435], ["Si", 0.0614, 0.7105, 0.7252], ["O", 0.356, 0.8883, 0.4333], ["O", 0.2227, 0.7277, 0.4734], ["O", 0.7669, 0.9656, 0.8055], ["Zr", 0.3335, 0.4054, 0.5092], ["O", 0.3935, 0.2373, 0.5289], ["O", 0.1857, 0.3791, 0.7152], ["O", 0.1547, 0.0124, 0.8939], ["O", 0.7527, 0.9011, 0.5335], ["O", 0.8451, 0.1617, 0.7643], ["O", 0.9943, 0.4425, 0.6702], ["O", 0.1402, 0.2716, 0.8674], ["Si", 0.4653, 0.9775, 0.7233], ["Zr", 0.9414, 0.9811, 0.5522], ["O", 0.4222, 0.1254, 0.8406], ["Si", 0.4332, 0.548, 0.7291], ["O", 0.7485, 0.1832, 0.8834], ["Zr", 0.5266, 0.2604, 0.7354], ["Si", 0.9218, 0.4738, 0.7096], ["O", 0.1222, 0.627, 0.9917]]}, "definitions": "The barrier for holes is the channel's valence edge less the insulator's, and that for electrons is the insulator's conduction edge less the channel's. By our own rule, the glass's valence edge passes over one filled level for every 20 anions, which in oxides usually puts it 0.2 to 0.7 eV under the highest, and with nitrogen can put it further. Its conduction edge passes over up to as many empty levels that are spread over fewer than ten atoms.", "run_times": ["r²SCAN and HSE06 on the channel's crystal in our DFT code (8 atoms): 44 s on 16 vCPUs (Intel Xeon).", "melt, quench and vibrations of the glass with PET-MAD, 6 runs (105 atoms): 914 to 1,838 s each on 4 vCPUs (AMD EPYC, Intel Xeon).", "r²SCAN relaxation of the glass in our DFT code, 6 runs (105 atoms): 167 to 313 s each on 16 vCPUs (AMD EPYC).", "levels of the glass in our DFT code, once with HSE06 and twice with dielectric-dependent PBE0, 6 runs (105 atoms): 193 to 270 s each on 16 vCPUs (AMD EPYC).", "melt and quench of the insulator on the channel with PET-MAD, 10 runs (239 atoms): 1,004 to 1,331 s each on 16 vCPUs (AMD EPYC).", "r²SCAN relaxation of the stack in our DFT code, 10 runs (239 atoms): 202 to 715 s each on 16 vCPUs (AMD EPYC, Intel Xeon)."]}